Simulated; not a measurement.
{"formula": "La2SnSe4", "space_group": "C2/m", "property": "relaxed structure and formation energy", "method": {"name": "r²SCAN+rVV10", "program": "dft"}, "notes": ["A learned potential took the relaxation's first steps, and DFT finished it. No distortion of lower symmetry was looked for, except any that an order of spins or orbitals brings, so the crystal may be unstable against one.", "The values with spin–orbit coupling rest on a further run, with no atom moved. All the others leave it out.", "The hull is built from a list of measured and predicted phases of these elements, in the same method. Most of those were relaxed by a learned potential and then loosely by DFT, which in a few left the potential's cell as it was.", "A label such as Se1 counts that element's sites, in the structure's order.", "The formation energy is relative to double hcp La, grey Sn and trigonal Se.", "The gap in r²SCAN+rVV10 is typically 20 to 30% too narrow, by our tests."], "values": {"formation_energy_eV_per_atom": -1.673, "energy_above_hull_meV_per_atom": 146, "cohesive_energy_eV_per_atom": 4.92, "band_gap_eV": 1.27, "gap_is_direct": false, "least_direct_gap_eV": 1.54, "density_g_per_cm3": 5.27, "volume_Å3_per_atom": 32.08, "magnetic_order": "none", "formation_energy_with_spin_orbit_eV_per_atom": -1.67, "band_gap_with_spin_orbit_eV": 1.24, "least_direct_gap_with_spin_orbit_eV": 1.5, "dimensions_of_bonding": 3, "is_polar": false, "nearest_neighbours_Å": {"La–Se": 2.93, "Sn–Se": 2.96}, "neighbours": {"La": "6 Se at 2.93 to 3.11 Å [LaSe₆ octahedron, angles 81 to 110°]", "Sn": "6 Se (2 at 2.96 and 4 at 3.04 Å) [SnSe₆ octahedron, angles 84 to 96°]", "Se1": "3 La (2 at 2.93 and 1 at 3.07 Å) and 1 Sn at 2.96 Å", "Se2": "3 La (1 at 2.99 and 2 at 3.11 Å) and 2 Sn at 3.04 Å"}, "shortest_distances_of_other_pairs_Å": {"La–Sn": 3.81}, "lowest_mixture_of_other_formulas": [{"formula": "La2Se3", "space_group": "Pnma", "share_of_atoms": 0.714, "formation_energy_eV_per_atom": -2.356, "structure_is_by_analogy": true}, {"formula": "SnSe", "space_group": "Pnma", "share_of_atoms": 0.286, "formation_energy_eV_per_atom": -0.478, "structure_is_from": "the Materials Project"}], "energy_above_that_mixture_meV_per_atom": 146}, "structure": {"cell": {"a": 15.11, "b": 4.352, "c": 7.679, "beta": 117.2}, "sites": [["La", "4i", 0.2826, 0, 0.2888], ["Sn", "2a", 0, 0, 0], ["Se", "4i", 0.1224, 0, 0.4307], ["Se", "4i", 0.3574, 0, 0.99]], "relaxed_in": "r²SCAN+rVV10", "before_relaxation": {"source": "a calculated one from the Alexandria database", "space_group": "C2/m", "cell": {"a": 15.476, "b": 4.374, "c": 7.71, "beta": 117.1}, "sites": [["La", "4i", 0.2799, 0, 0.2868], ["Sn", "2a", 0, 0, 0], ["Se", "4i", 0.1264, 0, 0.4334], ["Se", "4i", 0.3567, 0, 0.9908]]}}, "notes_on_the_results": {"notes": ["Through its 6 Se, La shares a face with 1 Sn, edges with 6 La, and corners with 6 Sn. Through its 6 Se, Sn shares faces with 2 La, edges with 2 Sn, and corners with 12 La.", "Another structure of this formula, one built by analogy in space group I-42d, lies 106 meV per atom below the crystal. That structure has a formation energy of −1.780 eV per atom and 26.6 Å³ per atom, and is listed with 14 atoms in its primitive cell. On its own mesh of k-points, that structure's gap is 1.7 eV in r²SCAN+rVV10.", "No moments survive from a start with parallel spins.", "The band gap is indirect, from the zone-boundary point k = (1, 0, 0) to the zone-boundary point k = (1, 0, −0.5). The least direct gap lies at the zone-boundary point k = (1, 0, −0.5). Here k is in the reciprocal axes of the conventional cell."], "on_the_method": {"known_error": "On compounds with a large volume per atom in our tests, it missed measured formation enthalpies by 0.06 eV per atom and volumes by 1.7% on average. Its competing phases and elements may have used any of our builds. Put on one zero, their energies agreed within 0.13 meV per atom in nine of ten, but about one magnetic run in fifty ended in another state."}}, "run_times": {"relaxation_and_ground_state": ["The learned potential PET-MAD, first guess at the structure, which DFT may not use (7 atoms): 13 s on 4 vCPUs (AMD EPYC).", "r²SCAN+rVV10 single point, 3 runs (7 atoms): from 7 s (36 k-points) to 17 s (48 k-points, spin-polarised) on 4 vCPUs (AMD EPYC), summing to 40 s.", "r²SCAN+rVV10 relaxation (7 atoms, 48 k-points, 5 steps): 15 s on 4 vCPUs (AMD EPYC).", "r²SCAN+rVV10 single point with band energies (7 atoms, 48 k-points, bands at 92 k-points): 8 s on 16 vCPUs (AMD EPYC).", "r²SCAN+rVV10 single point with band energies (7 atoms, 48 k-points, bands at 22 k-points): 9 s on 4 vCPUs (AMD EPYC).", "r²SCAN+rVV10+SOC single point with band energies (7 atoms, 36 k-points, bands at 11 k-points): 7 s on 16 vCPUs (AMD EPYC).", "Together these used 9.1 vCPU-minutes."]}}